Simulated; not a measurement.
{"material": "amorphous Hf₀.₆Y₀.₄O₁.₈ on 4H-SiC", "family": "amorphous insulators on GaN and silicon carbide", "design": {"channel": "4H-SiC", "host": "Hf", "guest": "Y", "share": 0.4, "nitrogen": 0}, "what": "one cell of amorphous Hf₀.₆Y₀.₄O₁.₈", "formula": "Hf21Y14O63", "method": "Quenched from the melt with the learned potential PET-MAD, which also gave the vibrations, and relaxed with its cell in r²SCAN (our DFT code). The gap with vibrations is from one snapshot, so its difference from the gap at rest is noisy. A gap is at Γ. It passes over one filled level for every 20 anions, and up to as many empty ones that are spread over fewer than ten atoms. The optical permittivity is from r²SCAN in VASP.", "check_against_measurements": {"summary": "Barriers for holes were compared with 18 photoemission values from three groups, mostly of simple oxides on GaN. A change of insulator within one group's values was 0.63 eV off, against 1.03 eV for predicting no change, but among the metal oxides alone it was hardly better than predicting no change. Barriers for electrons failed the same check (1.6 eV off, no better than no change), and oxynitrides, the interface's own dipole and the other properties are unchecked.", "properties": {"barrier for holes": {"bar": "missed, with an error in a change of 0.63 eV, where 0.5 was allowed and predicting no change gives 1.03", "least_change_taken_as_resolved": "0.65 eV"}}, "failed": {"barrier for electrons": "an error in a change of 1.63 eV, against a bar of 0.50 and 1.60 for predicting no change"}}, "known_limit": "Against 12 measured cases on GaN and SiC, ten of this method's conduction edges were within about 0.8 eV, as often high as low. MgO's was about 3 eV too low, and that of an oxide of Al and Ti 1.5 eV too high. So a change in the barrier for electrons between insulators was no better than predicting none.", "caveats": ["By our own rule, a cell is partly crystallised if its cations' strongest Bragg peak is over half a perfect crystal's. Glassy ones have 0.15 to 0.4 of it, and some lie between.", "The hybrid's gaps of these glasses can miss those of real films by about 2 eV either way. Silica's is 9.9 eV against a measured 8.9 (Afanas'ev and Stesmans, 2000), and MgO's barriers on GaN are 2.3 eV for holes and 0.1 for electrons, against a measured 1.2 and 2.8 (Supardan and colleagues, 2019)."], "quench_ps": 14.1, "partly_crystallised": false, "density_g_cm3": 7.711, "optical_permittivity_zz": 4.005, "gap_ev": {"r2scan": 4.627, "hse06": 5.702, "dielectric_dependent_pbe0": 6.454, "dielectric_dependent_pbe0_with_vibrations": 6.146}, "cations": {"Hf": {"anions_around": 6.381, "median_bond_angstrom": 2.107}, "Y": {"anions_around": 6.929, "median_bond_angstrom": 2.292}}, "largest_force_left_ev_angstrom": 0.037, "structure_from_learned_potential": {"lattice_angstrom": [[10.904, 0.0, 0.0], [0.0, 10.904, 0.0], [0.0, 0.0, 10.904]], "sites_fractional": [["Hf", 0.341, 0.1903, 0.7724], ["O", 0.739, 0.4042, 0.454], ["O", 0.4467, 0.3832, 0.2777], ["O", 0.5252, 0.657, 0.223], ["Hf", 0.8111, 0.3671, 0.0861], ["Y", 0.6676, 0.0726, 0.2507], ["Y", 0.1097, 0.5916, 0.7778], ["Hf", 0.4756, 0.8347, 0.1893], ["O", 0.823, 0.8795, 0.5841], ["O", 0.2175, 0.2833, 0.4868], ["O", 0.1383, 0.9809, 0.1574], ["Hf", 0.436, 0.9642, 0.4703], ["O", 0.4164, 0.5502, 0.4192], ["O", 0.9046, 0.5059, 0.196], ["O", 0.106, 0.5535, 0.9772], ["Y", 0.1633, 0.3756, 0.0356], ["Hf", 0.6803, 0.2112, 0.8476], ["O", 0.6908, 0.8635, 0.8482], ["Hf", 0.3387, 0.5541, 0.2462], ["Y", 0.6109, 0.5208, 0.3464], ["O", 0.2975, 0.7205, 0.1574], ["O", 0.3039, 0.5334, 0.8212], ["O", 0.3887, 0.4951, 0.0719], ["O", 0.037, 0.1628, 0.3167], ["Y", 0.138, 0.0898, 0.4769], ["Hf", 0.1007, 0.3579, 0.5961], ["O", 0.989, 0.4224, 0.4431], ["O", 0.6433, 0.4567, 0.1546], ["Y", 0.9428, 0.6596, 0.0391], ["Hf", 0.8013, 0.4905, 0.8025], ["Hf", 0.7777, 0.9176, 0.0077], ["O", 0.5245, 0.1167, 0.8057], ["O", 0.6429, 0.2717, 0.0206], ["O", 0.4129, 0.3163, 0.6536], ["Hf", 0.0388, 0.551, 0.3122], ["Hf", 0.6261, 0.6184, 0.0515], ["O", 0.5668, 0.9133, 0.3362], ["Hf", 0.4648, 0.4569, 0.7722], ["O", 0.5704, 0.5825, 0.8741], ["O", 0.3248, 0.1068, 0.3795], ["Hf", 0.1679, 0.8211, 0.2787], ["O", 0.5049, 0.7601, 0.0171], ["O", 0.9869, 0.3037, 0.0939], ["O", 0.0201, 0.7254, 0.2203], ["O", 0.1789, 0.4637, 0.2237], ["Y", 0.3339, 0.6714, 0.9579], ["Y", 0.4125, 0.2764, 0.4527], ["O", 0.8033, 0.0878, 0.9348], ["O", 0.5642, 0.9034, 0.5958], ["O", 0.8061, 0.2279, 0.2201], ["O", 0.7873, 0.5281, 0.9833], ["O", 0.2927, 0.2404, 0.1072], ["Y", 0.9698, 0.1654, 0.7985], ["O", 0.4918, 0.1575, 0.1948], ["Y", 0.4904, 0.9492, 0.9155], ["Hf", 0.3195, 0.0863, 0.1948], ["O", 0.3387, 0.8959, 0.3122], ["O", 0.7414, 0.6032, 0.6647], ["O", 0.2874, 0.0275, 0.863], ["O", 0.4638, 0.593, 0.6422], ["O", 0.969, 0.6603, 0.4543], ["O", 0.4087, 0.3124, 0.9007], ["O", 0.9586, 0.8676, 0.9645], ["O", 0.776, 0.1386, 0.698], ["O", 0.1899, 0.5189, 0.6018], ["Hf", 0.4769, 0.3239, 0.0977], ["O", 0.1873, 0.7927, 0.8913], ["Hf", 0.9724, 0.124, 0.1545], ["Hf", 0.252, 0.8862, 0.7182], ["O", 0.7565, 0.7416, 0.0868], ["Hf", 0.3118, 0.6375, 0.5387], ["O", 0.0699, 0.9072, 0.4058], ["Hf", 0.1344, 0.9552, 0.9645], ["O", 0.7384, 0.6592, 0.4126], ["O", 0.7893, 0.0614, 0.4209], ["O", 0.6484, 0.3778, 0.7661], ["Y", 0.8732, 0.8276, 0.3897], ["O", 0.0572, 0.1203, 0.9794], ["O", 0.8508, 0.3226, 0.8859], ["Y", 0.5921, 0.7385, 0.7121], ["O", 0.8498, 0.9825, 0.1801], ["O", 0.5509, 0.1199, 0.4858], ["O", 0.333, 0.821, 0.5522], ["O", 0.16, 0.2746, 0.7651], ["O", 0.1226, 0.7604, 0.6666], ["O", 0.3037, 0.0495, 0.6201], ["O", 0.6117, 0.9558, 0.0921], ["Hf", 0.7019, 0.0263, 0.5762], ["O", 0.4075, 0.8113, 0.7935], ["O", 0.0705, 0.984, 0.7671], ["Hf", 0.8405, 0.5458, 0.5204], ["O", 0.2101, 0.6554, 0.3703], ["O", 0.9208, 0.6523, 0.8291], ["Y", 0.8737, 0.2517, 0.415], ["O", 0.9974, 0.1981, 0.5804], ["O", 0.368, 0.954, 0.0784], ["Y", 0.9378, 0.8325, 0.7423], ["O", 0.9467, 0.4575, 0.6836]]}, "structure_after_r2scan": {"lattice_angstrom": [[10.588, -0.116, 0.001], [-0.116, 10.955, 0.13], [0.001, 0.13, 11.145]], "sites_fractional": [["Hf", 0.3408, 0.1887, 0.7706], ["O", 0.7371, 0.4021, 0.454], ["O", 0.4467, 0.3827, 0.2815], ["O", 0.5279, 0.6559, 0.2168], ["Hf", 0.8153, 0.3647, 0.0812], ["Y", 0.6745, 0.0676, 0.2483], ["Y", 0.1052, 0.5921, 0.7748], ["Hf", 0.4743, 0.8325, 0.1843], ["O", 0.8226, 0.8808, 0.5899], ["O", 0.2207, 0.2841, 0.4894], ["O", 0.1353, 0.9821, 0.1623], ["Hf", 0.4385, 0.9613, 0.4645], ["O", 0.4229, 0.5534, 0.4177], ["O", 0.8949, 0.4987, 0.1998], ["O", 0.1091, 0.5603, 0.9789], ["Y", 0.1863, 0.3826, 0.0148], ["Hf", 0.6816, 0.2131, 0.8485], ["O", 0.7009, 0.8623, 0.8475], ["Hf", 0.3375, 0.5527, 0.2479], ["Y", 0.6178, 0.5191, 0.3373], ["O", 0.2962, 0.7207, 0.1583], ["O", 0.2945, 0.5209, 0.8349], ["O", 0.3845, 0.492, 0.0744], ["O", 0.0447, 0.1661, 0.3146], ["Y", 0.1345, 0.0901, 0.4793], ["Hf", 0.1019, 0.3577, 0.5952], ["O", 0.9921, 0.4239, 0.4461], ["O", 0.6374, 0.4515, 0.1483], ["Y", 0.9448, 0.6605, 0.0392], ["Hf", 0.7999, 0.493, 0.8052], ["Hf", 0.7817, 0.9191, 0.0097], ["O", 0.5234, 0.1174, 0.8066], ["O", 0.643, 0.2686, 0.0191], ["O", 0.4161, 0.3176, 0.6551], ["Hf", 0.0346, 0.5493, 0.3089], ["Hf", 0.6216, 0.6162, 0.047], ["O", 0.5705, 0.9076, 0.334], ["Hf", 0.4593, 0.4575, 0.7727], ["O", 0.5658, 0.5835, 0.8731], ["O", 0.325, 0.1046, 0.3818], ["Hf", 0.1629, 0.821, 0.2815], ["O", 0.5005, 0.7601, 0.0145], ["O", 0.996, 0.3067, 0.0822], ["O", 0.0171, 0.7218, 0.2191], ["O", 0.1733, 0.467, 0.2202], ["Y", 0.3242, 0.6681, 0.9602], ["Y", 0.419, 0.2745, 0.4571], ["O", 0.8039, 0.0879, 0.9323], ["O", 0.5657, 0.9052, 0.5933], ["O", 0.8107, 0.2285, 0.217], ["O", 0.786, 0.5261, 0.9833], ["O", 0.2875, 0.2414, 0.119], ["Y", 0.9729, 0.1628, 0.8001], ["O", 0.4959, 0.1559, 0.1971], ["Y", 0.4881, 0.9471, 0.9146], ["Hf", 0.3179, 0.0855, 0.2004], ["O", 0.3396, 0.8985, 0.3057], ["O", 0.7409, 0.604, 0.6662], ["O", 0.2909, 0.0246, 0.8589], ["O", 0.4568, 0.596, 0.6476], ["O", 0.9684, 0.6575, 0.4529], ["O", 0.3955, 0.3085, 0.9034], ["O", 0.9626, 0.8659, 0.9707], ["O", 0.7746, 0.1409, 0.7008], ["O", 0.1945, 0.521, 0.6064], ["Hf", 0.48, 0.3228, 0.1052], ["O", 0.1864, 0.7963, 0.8909], ["Hf", 0.9838, 0.1303, 0.1524], ["Hf", 0.2483, 0.8883, 0.7175], ["O", 0.7545, 0.7398, 0.0826], ["Hf", 0.3143, 0.6388, 0.5318], ["O", 0.0684, 0.9059, 0.4054], ["Hf", 0.1461, 0.9551, 0.9724], ["O", 0.7327, 0.6585, 0.4212], ["O", 0.7954, 0.0602, 0.4209], ["O", 0.6432, 0.38, 0.772], ["Y", 0.866, 0.8252, 0.4042], ["O", 0.0657, 0.1165, 0.9782], ["O", 0.8539, 0.3255, 0.8822], ["Y", 0.5928, 0.7419, 0.712], ["O", 0.8538, 0.9895, 0.1727], ["O", 0.5552, 0.1184, 0.4836], ["O", 0.3294, 0.8223, 0.5481], ["O", 0.1579, 0.2737, 0.7612], ["O", 0.1137, 0.7635, 0.6714], ["O", 0.3011, 0.0512, 0.6205], ["O", 0.6097, 0.9535, 0.0917], ["Hf", 0.7064, 0.0312, 0.5768], ["O", 0.4082, 0.8127, 0.79], ["O", 0.0685, 0.9855, 0.767], ["Hf", 0.8393, 0.5427, 0.5257], ["O", 0.2101, 0.6533, 0.3683], ["O", 0.9185, 0.6521, 0.8336], ["Y", 0.877, 0.2549, 0.4068], ["O", 0.9933, 0.2002, 0.5763], ["O", 0.3582, 0.9578, 0.0743], ["Y", 0.9288, 0.836, 0.7539], ["O", 0.9471, 0.462, 0.6832]]}, "run_times": ["r²SCAN and HSE06 on the channel's crystal in our DFT code (8 atoms): 8 s on 16 vCPUs (Intel Xeon).", "melt, quench and vibrations of the glass with PET-MAD, 6 runs (98 atoms): 840 to 2,574 s each on 4 vCPUs (AMD EPYC, Intel Xeon).", "r²SCAN relaxation of the glass in our DFT code, 6 runs (98 atoms): 110 to 1,325 s each on 16 vCPUs (AMD EPYC, Intel Xeon).", "levels of the glass in our DFT code, once with HSE06 and twice with dielectric-dependent PBE0, 6 runs (98 atoms): 412 to 1,794 s each on 16 vCPUs (AMD EPYC, Intel Xeon).", "melt and quench of the insulator on the channel with PET-MAD, 10 runs (278 atoms): 1,078 to 1,983 s each on 16 vCPUs (AMD EPYC).", "r²SCAN relaxation of the stack in our DFT code, 10 runs (374 atoms): 321 to 508 s each on 16 vCPUs (Intel Xeon)."]}